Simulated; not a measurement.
{"formula": "LaCoN", "space_group": "P4_2/mmc", "property": "altermagnetism and spin splitting", "method": {"name": "r²SCAN", "program": "dft", "known_error": "Its classing of a given order agreed with a second analysis for all 137 antiferromagnets in our tests, so it is as sure as the calculated order and structure."}, "notes": ["The remaining notes are on the crystal's structure and ground state.", "r²SCAN can give a metal moments that are too large, or that the real one lacks, and can choose the wrong order.", "r²SCAN puts the magnetic metals Cr, Fe and Co too low in energy beside many of their compounds, so this crystal's energy above the hull may be too high."], "caution": "The crystal's structure or ground state is in some doubt; see the notes after the results.", "values": {"is_altermagnet": false, "largest_spin_moment_within_a_sphere_μB": 1.41, "best_other_order_less_best_altermagnet_meV_per_magnetic_atom": -30}, "structure": {"cell": {"a": 3.656, "c": 7.468}, "sites": [["La", "2e", 0, 0, 0.25], ["Co", "2b", 0.5, 0.5, 0], ["N", "2c", 0, 0.5, 0]], "relaxed_in": "r²SCAN", "starting_structure": "a calculated one from the Alexandria database"}, "ground_state": {"method": "r²SCAN", "program": "dft", "energy_above_hull_meV_per_atom": 172, "magnetic_order": "antiferromagnetic"}, "notes_on_the_results": {"notes": ["In the calculated order, spins are parallel out to 3.66 Å, and opposed in half of the Co–Co pairs at 3.73 Å and in none at 5.17 Å. The real crystal's pattern can be another.", "It isn't an altermagnet, since a translation takes one spin's atoms to the other's, which makes the two spins' bands the same at every k-point. Of the orders that were searched, the best altermagnet lies 30 meV per Co higher.", "The remaining notes are on the crystal's structure and ground state.", "In its magnetic order, a distortion shifts atoms by up to 0.02 Å, which is averaged out in the structure that is given."]}}